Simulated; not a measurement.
{"formula": "InP", "space_group": "F-43m", "property": "point defect", "of": {"defect": "Ge on In's site"}, "method": {"name": "HSE06 supercell at one k-point, with the atoms relaxed from where r²SCAN+rVV10 left them after a search in PBEsol, and corrected for its size, with r²SCAN+rVV10's changes of energy in a larger supercell of 128 atoms", "program": "VASP 6.6.1, with our DFT code for the band gap and the permittivities, and pydefect 0.10.1 for the correction", "known_error": "Twenty donors' levels were 0.13 eV from measured ones on average, but the eight deeper than 0.1 eV were 0.3 off and the worst 1.2; those tests had no larger supercell and no relaxation in the hybrid. This method failed a later check on impurities of many sorts, though it would have passed without the cases in Ge. It missed 11 of 52 measured levels, and we allowed at most a fifth. With each missed one put at a band edge, it was off by 17% of the gap on average, and a guess of mid-gap by 24%. That leaves out 54 more, which it hadn't settled or hadn't been run for. Of the 33 in hosts other than Ge it missed 2, and was off by 9%, against that guess's 24%."}, "notes": ["Charges from +1 to −1 were calculated, in a supercell of 54 atoms whose images lie 12.5 Å apart. There, at one mean-value k-point, away from Γ, VASP relaxed eleven defect structures with PBEsol, and then, with r²SCAN+rVV10, the best at each charge that the defect held. A relaxation stops, often at its first step in the second functional, once it is predicted to gain under 4 meV more in the first or 8 meV in the second, and that gain is counted. One that runs out of steps may have up to 50 meV left. The size correction (after Kumagai and Oba) uses a static permittivity of 12.5.", "VASP then relaxed the perfect cell and four of the defect's structures in HSE06, on the same lattice but without dispersion forces. The perfect cell's atoms hardly moved. The valence-band top is the perfect cell's highest level, moved by r²SCAN's step from its k-point to the true top, and the gap of 1.4 eV is HSE06's by our DFT code.", "Only the nearest neighbours are listed, so longer bonds may be left out.", "A shallow level's depth isn't the hybrid's own, since the model takes its mass and permittivity from the study in r²SCAN."], "caution": "The crystal's structure or ground state is in some doubt; see the notes after the results.", "values": {"host_band_gap_eV": 1.42, "stable_charges": [1, 0], "transition_levels": [{"charges": "+1/0", "above_valence_band_eV": 1.42, "below_conduction_band_eV": 0.0, "kind": "shallow donor"}]}, "structure": {"cell": {"a": 5.886}, "sites": [["In", "4a", 0, 0, 0], ["P", "4c", 0.25, 0.25, 0.25]], "relaxed_in": "r²SCAN+rVV10", "starting_structure": "a measured one from the Crystallography Open Database"}, "ground_state": {"method": "r²SCAN+rVV10", "program": "our DFT code", "energy_above_hull_meV_per_atom": 0, "magnetic_order": "none"}, "notes_on_the_results": {"notes": ["With r²SCAN+rVV10, VASP also relaxed the states that are stable or nearly so in a larger supercell, of 128 atoms whose images lie 16.6 Å apart, and corrected them likewise. That changed their energies by −0.06 eV at +1 and +0.02 eV at 0. In the larger cell the electron gains nothing by trapping itself. HSE06 wasn't run in that cell, and its energies at those charges are given the same changes.", "As the Fermi level rises through the gap, the defect's charge goes from +1 to 0. (+1/0) is shallow: no deeper state of its electron was found, and a hydrogen-like model with a calculated band mass of 0.097 free-electron masses binds it by under 0.01 eV. No negative state was found to be stable in the gap (though the crossing (+1/−1) lies only 0.39 eV inside the conduction band).", "Counting from the valence-band top, the study from r²SCAN+rVV10's energies, in the same gap, has (+1/0) shallow, under 0.01 eV from the conduction-band bottom by a hydrogen-like model.", "At a charge of +1, it has 4 P at 2.39 Å, where In had 4 P at 2.55 Å.", "The defect's own relaxation in HSE06 gained 0.00 eV at +1, 0.01 eV at 0 and 0.01 eV at −1.", "The functionals r²SCAN+rVV10, HSE06 and DD-RSH-CAM agree that this defect can turn positive (a donor level), and that it is stable at a charge of +1 and 0. A level counts here however deep it is, and needn't dope the crystal. The one level that can be compared is (+1/0): r²SCAN+rVV10, HSE06 and DD-RSH-CAM make it shallow by the same hydrogen-like model, and differ by 1% of the gap. These results aren't independent: each hybrid starts from r²SCAN+rVV10's structures and spins and tries no other charge, and r²SCAN+rVV10 takes HSE06's band edges.", "Across a series of dopants on In's site in this crystal, r²SCAN+rVV10, HSE06 and DD-RSH-CAM mostly agree on the trend of the levels that all three give as values. Among 12 dopants, 31 pairs of those levels have the same charges and lie at least 5% of the gap apart in some functional, and all three put 28 of these pairs in the same order. That leaves out any level that one of them doesn't settle, on which they may agree less. On whether a dopant can turn positive, negative, both or neither anywhere in the gap, they agree for 19 of the 21 whose stable charges all three give.", "The remaining notes are on the crystal's structure and ground state.", "At its size, the gap in r²SCAN+rVV10 is typically 20 to 40% too narrow, by our tests, and can be under half the real one."]}, "run_times": {"this_property": ["Our DFT code, r²SCAN single point, 2 runs (2 atoms): 2 s (6×6×6 k-mesh) and 3 s (9×9×9 k-mesh) on 4 vCPUs (Intel Xeon).", "Our DFT code, r²SCAN single point with band energies, 3 runs (2 atoms): from 4 s (7×7×7 k-mesh, bands at 4 k-points) to 7 s (6×6×6 k-mesh, bands at 45 k-points) on 4 vCPUs, summing to 17 s.", "Our DFT code, HSE06 single point with band energies (2 atoms, 7×7×7 k-mesh, bands at 2 k-points): 11 s on 16 vCPUs (AMD EPYC).", "Our DFT code, r²SCAN DFPT Γ-point phonons, permittivity and Born charges with their ground state (2 atoms, 432 k-points, 2,000-point k-mesh for the density and further k-points of its own for the field's response): 14 s on 4 vCPUs (AMD EPYC).", "pydefect, finite-size charge corrections, 19 runs: 2 to 4 s each on 4 vCPUs, summing to 45 s.", "Its runs, timed or not, include those on the perfect crystal, and the semilocal search for the defect's structures."]}}